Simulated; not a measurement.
{"fragment": "CH3NC(CH3)NCHO", "formula": "C4H7N2O", "face": "Cu(111)", "about": "Part of a network of reactions for the thermal atomic layer deposition of Cu on itself. The slab was cut from the crystal at rev-vdW-DF2's lattice (a = 3.608 Å), and is 6.2 Å thick, with its lowest 50% of atoms held. In rev-vdW-DF2's tests of this slab with Cl, CO and an adatom, a finer k-mesh than the energies' moved an energy of adsorption by up to 0.02 eV (1.4%), a wider cell (where the site was the same) by 0.03 eV (2.2%), and more held layers by 0.04 eV (3.0%), where the percentages are of those energies' mean size.", "method": "Plane-wave PAW DFT. rev-vdW-DF2 made the structures and vibrations, from starts that learned potentials proposed, and r²SCAN+rVV10, optB88-vdW and RPBE are single points on those structures. optB88-vdW is close kin to rev-vdW-DF2, so their agreement shows little, and RPBE has no dispersion, so it binds large fragments too weakly. A star marks what is adsorbed. Each fragment is alone in its cell on a clean face, where a film that grows is crowded and rough. Energies are electronic, with no zero-point energy unless they say so. The slab is Cu64, with its lowest 32 atoms held, in a cell of 0.90 nm² by 25 Å, with a dipole correction. Its k-mesh is 2×2 shifted for structures and 4×4 shifted for energies, which are extrapolated from a Gaussian smearing of 0.2 eV. Each energy had a search for lower electronic states. rev-vdW-DF2's also tested for a magnet, and the other methods have spin only where it found one. Free molecules and solids were relaxed in rev-vdW-DF2 too, in cells and meshes of their own, and each method has one cutoff for them and the slab. Atoms count as bonded within 1.22 times the sum of their covalent radii plus 0.1 Å, and hollows of different stacking aren't told apart. Wavenumbers are with the slab held still, so by the reduced mass the stretch of a bond to one of its atoms is too low, by up to about half where that atom is much the lighter.", "search": "The learned potential PET-MAD relaxed 112 starts, which were made by docking it at random sites. It then tried 96 changes to the lowest. Another learned potential relaxed 144 more starts. DFT relaxed 3 of the proposed structures.", "known_errors": ["Against 9 binding energies of H, O and small molecules on Ru, Rh and Ir, derived from measurements, the mean absolute error was 0.33 eV (29% of the mean size) in rev-vdW-DF2, 0.49 (43%) in r²SCAN+rVV10, 0.33 (29%) in optB88-vdW and 0.29 (25%) in RPBE. In rev-vdW-DF2, all of them were too strong. RPBE's error is mostly that of NH₃ and two alkanes, which it binds too weakly or not at all. In rev-vdW-DF2, 7 differences between them of over 0.2 eV (0.61 on average) were 25% off, and 100% had the right sign. So rev-vdW-DF2 missed our pass mark (0.2 eV and 25%, with differences under 50% off and 85% right in sign). Trends between faces are barely tested. No measured case had a halogen, a precursor or a large ligand, or was on Mo or a compound.", "A random 75 early fragments were searched again, about three times as hard and from another seed. In rev-vdW-DF2 that found a state over 0.1 eV lower (3% of a mean formation energy) in 6 of them, by at most 0.8 eV. The larger ones among them had had about 50 to 65 starts on PET-MAD, where later ones have 112."], "formation_energy_eV": {"reaction": "4 CH4(g) + 2 NH3(g) + H2O(g) → CH3NC(CH3)NCHO* + 8.5 H2(g)", "rev-vdW-DF2": 4.4, "r²SCAN+rVV10": 4.77, "optB88-vdW": 4.17, "RPBE": 6.55, "range": "2.38 eV, 48% of their mean size (0.60 eV without RPBE)", "signs": "agree"}, "in_rev-vdW-DF2": {"bonded": "N to 1 Cu (×2); O to 1 Cu", "bonds_to_the_slab_Å": {"N5–Cu(s)": [2.03], "N11–Cu(s)": [2.01], "O14–Cu(s)": [2.04]}, "own_bonds_Å": {"C1–N5": 1.47, "N5–C6": 1.3, "C6–C7": 1.51, "C6–N11": 1.38, "N11–C12": 1.34, "C12–O14": 1.25}, "bader_charge_e": -0.55, "bader_charges_e": {"C1": 0.32, "N5": -1.11, "C6": 1.02, "C7": 0.01, "N11": -1.16, "C12": 1.33, "O14": -1.13}, "work_function_eV": {"clean": 5.02, "with_it": 3.44}, "d_band_centre_of_the_bonded_atoms_when_clean_eV": -2.44, "largest_move_of_a_slab_atom_Å": 0.16, "wavenumbers_cm-1": "31 63 74 94 131 150 185 199 234 276 316 321 412 468 544 567 680 851 936 1002 1007 1046 1070 1109 1270 1321 1350 1376 1380 1413 1426 1438 1462 1510 1581 2904 2944 2955 2965 2984 3021 3072", "poses_and_their_eV_above_it_on_the_structures_mesh": [["N to 1 Cu (×2); O to 1 Cu", 0.0], ["N to 1 Cu (×2); O to 1 Cu", 0.08]], "structure_Å": "C1 0.00 0.00 2.93; H2 0.77 -0.73 3.24; H3 -0.56 0.35 3.81; H4 -0.71 -0.53 2.27; N5 0.59 1.11 2.17; C6 1.25 2.04 2.81; C7 1.51 1.96 4.30; H8 1.34 0.95 4.68; H9 2.55 2.23 4.52; H10 0.85 2.64 4.85; N11 1.75 3.10 2.08; C12 2.28 4.16 2.71; H13 2.25 4.20 3.81; O14 2.79 5.15 2.13; Cu(s) 0.42 0.95 0.16; Cu(s) 1.69 3.15 0.08; Cu(s) 2.97 5.37 0.10"}, "run_times": ["a search for a fragment's poses with the learned potential PET-MAD (78 atoms): 984 s on 16 vCPUs (AMD EPYC).", "relaxations with a learned potential, and not DFT (78 atoms): 42 s on one shared H100.", "rev-vdW-DF2 relaxation of a slab, 4 runs (64 to 78 atoms): 33 to 943 s each on 16 vCPUs (AMD EPYC, Intel Xeon).", "rev-vdW-DF2 single point on a slab, with a search for lower electronic states, 3 runs (64 to 78 atoms): 22 to 350 s each on 16 vCPUs (AMD EPYC).", "r²SCAN+rVV10 single point on a slab, with a search for lower electronic states, 2 runs (64 to 78 atoms): 210 to 306 s each on 16 vCPUs (AMD EPYC, Intel Xeon).", "optB88-vdW single point on a slab, with a search for lower electronic states, 2 runs (64 to 78 atoms): 73 to 106 s each on 16 vCPUs (Intel Xeon).", "RPBE single point on a slab, with a search for lower electronic states, 2 runs (64 to 78 atoms): 50 to 112 s each on 16 vCPUs (AMD EPYC, Intel Xeon).", "rev-vdW-DF2 force constants of an adsorbate by finite differences in the DFT code, 3 runs (78 atoms): 374 to 597 s each on 16 vCPUs (Intel Xeon)."]}